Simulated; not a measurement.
{"formula": "Cu", "space_group": "Fm-3m", "property": "the elastic constants, and the bulk, shear and Young's moduli", "method": {"name": "small strains, starting from the crystal as relaxed in rVV10", "program": "VASP 6.6.1", "run_in": "rVV10", "as_run": ["VASP strained the relaxed crystal, in rVV10."], "in_general": "The cell is strained slightly along each independent direction, its atoms are relaxed, and the elastic constants are read from the stresses, in the ground state's own method and magnetic order. The moduli are Hill's means for a dense polycrystal at 0 K. They say how a perfect crystal gives at first, and nothing of when it yields or breaks. Our DFT code, VASP or ABINIT gives the forces and stresses, and our own scripts fit the constants to them. Outside our DFT code they also relax the atoms, and they correct VASP's stress for its cutoff."}, "notes": ["VASP strained the relaxed crystal, in rVV10."], "structure": {"cell": {"a": 3.648}, "sites": [["Cu", "4a", 0, 0, 0]], "relaxed_in": "rVV10", "starting_structure": "a measured one from the Crystallography Open Database"}, "values": {"bulk_modulus_in_GPa": 140, "shear_modulus_in_GPa": 49, "Young's_modulus_in_GPa": 132}, "notes_on_the_results": {"notes": ["Elastic constants in GPa (atoms relaxed under strains of about 2%): C₁₁ = 174, C₁₂ = 123, C₄₄ = 75.8.", "A polycrystal, by Hill's mean: bulk modulus 140 GPa, shear modulus 49.0 GPa, Young's modulus 132 GPa, Poisson's ratio 0.34."]}, "run_times": {"this_calculation": ["The learned potential PET-OMat, finite-difference Hessian to precondition DFT's relaxation, 2 runs (1 atom): 1 s each on 4 vCPUs (AMD EPYC).", "VASP, rVV10 relaxation in a fixed cell for the elastic constants, 2 runs (1 atom, 32×32×32 k-mesh, 1 step): 96 s to 1.9 min each on 16 vCPUs (AMD EPYC).", "Together these used 55 vCPU-minutes."]}}